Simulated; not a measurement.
{"formula": "Nb2CuIn", "space_group": "P4/mmm", "property": "Bader charges", "method": {"name": "r²SCAN, with Bader's analysis of the density", "program": "our DFT code", "known_error": "In our tests on over 100 crystals, our DFT code's and VASP's mean charges of an element differed by 0.01 e in the median, and by about 0.3 e at most, in perchlorates, where our DFT code's match a calculation with all the electrons."}, "notes": ["A Bader charge is not an oxidation state: in a salt it's usually smaller, and in an alloy it also counts how the atoms share the space.", "Our own script averages the atoms' charges, and gives any maximum of the density on a bond between two like atoms of a non-metal or metalloid to those atoms.", "Electrons between the atoms, as in an electride, count as an atom's unless the density has a maximum there."], "values": {"mean_charges_e": {"Nb": 0.49, "Cu": -0.61, "In": -0.36}, "mean_basin_volumes_Å3": {"Nb": 16.7, "Cu": 15.6, "In": 19.4}}, "structure": {"cell": {"a": 3.911, "c": 4.469}, "sites": [["Nb", "2e", 0, 0.5, 0.5], ["Cu", "1a", 0, 0, 0], ["In", "1c", 0.5, 0.5, 0]], "relaxed_in": "r²SCAN", "starting_structure": "a calculated one from the Alexandria database"}, "ground_state": {"method": "r²SCAN", "program": "our DFT code", "energy_above_hull_meV_per_atom": 60, "magnetic_order": "none"}, "run_times": {"this_property": ["Our DFT code, r²SCAN single point with Bader charges (4 atoms, 3,136 k-points): 10 s on 4 vCPUs (AMD EPYC)."]}}